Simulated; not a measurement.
{"material": "amorphous SiO₂/largely crystalline HfO₂ with an oxide layer of 75% Po and 25% Ga", "family": "dipole layers between amorphous silica and largely crystalline hafnia", "design": {"dopant": "Po", "codopant": "Ga", "share": 25}, "added_cations_1e14_per_cm2": {"Ga": 1.81, "Po": 5.44}, "method": "Learned potentials made this structure. NEP89 quenched the two films, and PET-MAD relaxed them, and then, with every mass set to 25 u, melted the middle of the stack at 5000 K, held it at 3200 K for 4.5 ps, cooled it to 1400 K in 9 ps and then to 100 K, and relaxed it. r²SCAN at 500 eV (PAW, Γ point, dipole correction) then relaxed it for up to 12 steps, towards 0.12 eV/Å. Atoms tagged 0 stayed where the potentials put them, and those tagged 2 moved as one body. The undoped stacks' and crystalline oxides' values were calculated beforehand in the DFT code, with the same PAW files. A threshold shift is the vacuum step of a blank, which is the same stack with a layer of HfO₂, less this stack's.", "check_against_measurements": "This method missed its check: for six elements, differences between mean shifts were 0.32 V off, where 0.25 was allowed and predicting no change gives 0.44. That supports a large change's direction, and not its size. The other quantities are unchecked. No measured shift was compared for Ga. No measured shift was compared for Po.", "limits": "There is no silicon channel, gate metal or fixed charge, and the layer was put at the interface by hand. The potentials have no explicit long-range electrostatics. PET-MAD's energies favour large dipoles more than r²SCAN's do, so it probably exaggerates differences between layers. The slab's free faces can set its gap. The melt's height is fixed by an assumed volume for each oxide, which the added thickness mostly repeats.", "note": "This is one small glass. Its step scatters from glass to glass by 0.6 to 1.2 V, depending on the layer, so only the mean of many is a prediction. A state's shares are as the DFT code divides it among the atoms, and another division would give other shares.", "zero_of_the_shifts": "The blank only adds HfO₂ to HfO₂, which should shift nothing, yet its vacuum step lies 0.26 ± 0.05 V from that of the stack with no layer, for an unknown cause. So the zero of these shifts is unsure by about that much, and those from the blank were mostly more negative than the measured ones.", "threshold_shift_of_all_cells_V": {"mean": -0.705, "standard_error": 0.066, "cells": 123, "mean_from_the_stack_with_no_layer": -0.446}, "r2SCAN": {"vacuum_step_hafnia_less_silica_eV": -0.123, "slab_gap_eV": 2.374, "highest_filled_state_shares": {"O": 0.95, "Si": 0.0, "Hf": 0.05, "Po": 0.0, "Ga": 0.0}, "lowest_empty_state_shares": {"O": 0.47, "Si": 0.01, "Hf": 0.04, "Po": 0.48, "Ga": 0.01}, "threshold_shift_V": -1.773, "largest_force_left_eV_per_angstrom": 0.1, "dopants": {"Ga": {"effective_coordination_number": 3.78, "oxygen_bond_angstrom": 1.863, "share_of_its_oxygens_on_Si": 0.25, "share_of_its_oxygens_on_Hf": 0.62}, "Po": {"effective_coordination_number": 3.57, "oxygen_bond_angstrom": 2.057, "share_of_its_oxygens_on_Si": 0.35, "share_of_its_oxygens_on_Hf": 0.65}}, "Si_O_Si_bridges": 43, "oxygens_on_one_Si": 10, "O_O_bonds": 0}, "structure_from_the_learned_potentials": {"cell_angstrom": [10.5, 10.5, 30.0], "elements": "O O O O Si Si O Si Si Si Si O O Si O O O O Si O O O Si O O O Si Si O Si Si Si Si O O O O Si O O O Si O Si O O O O Si O O O O O O Si Si O Si O O O O O Si O O O O Si O O Hf O O O O O O O O O O O O O O Hf O Hf O Hf O O Hf O O O O O Hf Hf O Hf O O O O O Hf O Hf Hf Hf O Hf O Hf O Hf O O O O O O Hf Hf Hf O Hf O O O Hf Hf Hf O O O O Hf Hf O O O Po O Po Po O O Po Po Ga O O O O O Po O O O O O Ga", "tags": "11100110101111110100100100100100010101110111101110000011010011101010010111211112112221122211221212112121222222211222121212121112221211212112111211111111111111111111111", "positions_angstrom": [[0.73, 3.494, 11.057], [3.101, 6.518, 13.238], [4.626, 4.401, 12.99], [1.158, 9.436, 7.529], [10.282, 9.322, 8.335], [9.151, 5.779, 13.604], [4.539, 0.011, 16.472], [3.871, 9.848, 6.843], [4.506, 5.815, 13.718], [7.702, 5.45, 6.794], [4.413, 0.01, 9.563], [3.869, 6.94, 10.799], [1.417, 5.932, 11.162], [7.873, 9.798, 15.124], [8.399, 6.727, 12.518], [2.444, 5.787, 17.078], [6.388, 6.367, 6.595], [5.747, 6.812, 13.401], [8.786, 3.986, 9.187], [4.925, 8.612, 6.673], [10.193, 4.847, 9.245], [4.45, 1.598, 9.164], [5.206, 7.167, 7.356], [10.098, 9.593, 12.447], [5.641, 7.363, 8.921], [8.546, 9.056, 5.755], [6.85, 7.051, 12.244], [4.771, 2.083, 7.651], [7.656, 3.997, 6.06], [1.076, 4.79, 10.072], [1.164, 9.407, 5.917], [3.706, 4.853, 8.251], [9.131, 0.048, 6.158], [4.828, 4.884, 9.421], [3.899, 6.18, 7.316], [8.548, 3.404, 10.673], [9.299, 10.493, 7.788], [9.78, 3.271, 11.78], [8.114, 0.243, 11.16], [8.297, 4.02, 18.566], [9.624, 7.906, 7.874], [0.831, 9.536, 11.389], [1.808, 8.335, 11.817], [9.064, 0.339, 12.467], [5.989, 10.122, 9.733], [0.422, 7.996, 5.509], [3.778, 10.104, 10.965], [6.417, 6.042, 11.052], [5.185, 6.326, 10.078], [3.931, 3.467, 7.419], [6.352, 2.299, 7.519], [4.395, 0.877, 6.608], [0.125, 0.099, 5.451], [2.744, 9.601, 5.658], [9.082, 8.777, 15.646], [3.174, 0.453, 12.206], [9.46, 7.758, 6.239], [9.768, 1.798, 12.439], [7.792, 2.586, 6.865], [8.871, 6.288, 6.018], [9.415, 4.306, 12.957], [5.386, 1.879, 14.544], [6.384, 9.248, 14.835], [8.246, 1.367, 5.876], [6.636, 10.07, 11.227], [8.867, 2.793, 8.076], [1.604, 0.424, 11.762], [2.251, 5.004, 8.95], [7.91, 5.144, 8.4], [2.554, 6.91, 11.754], [3.472, 9.816, 8.431], [0.186, 9.423, 9.905], [6.112, 10.237, 17.902], [5.248, 2.846, 20.201], [1.422, 9.598, 24.546], [3.29, 6.051, 20.74], [3.254, 0.719, 18.914], [0.076, 6.366, 14.015], [7.532, 8.775, 18.212], [6.665, 6.099, 24.549], [9.79, 1.453, 15.836], [5.982, 0.036, 19.809], [1.737, 7.847, 22.729], [9.48, 9.602, 24.496], [9.477, 6.107, 24.503], [0.081, 2.708, 17.941], [0.174, 2.587, 20.504], [5.518, 0.85, 24.117], [4.267, 4.357, 22.536], [8.109, 6.103, 23.027], [6.29, 1.874, 17.69], [2.838, 9.724, 17.521], [4.267, 0.85, 22.531], [6.993, 4.352, 22.733], [1.53, 1.882, 19.142], [6.992, 0.851, 22.733], [3.342, 9.649, 20.979], [4.223, 6.11, 24.494], [8.215, 2.632, 20.926], [9.532, 4.206, 16.305], [5.521, 4.351, 24.12], [4.473, 1.025, 20.501], [6.991, 7.852, 22.735], [3.832, 4.156, 20.053], [1.74, 0.85, 22.729], [9.519, 0.851, 22.542], [9.479, 2.601, 24.498], [6.666, 9.602, 24.549], [1.738, 4.354, 22.723], [2.855, 9.599, 23.013], [4.224, 9.602, 24.486], [8.558, 2.39, 17.222], [9.332, 0.99, 20.498], [0.275, 0.849, 24.124], [9.518, 4.354, 22.544], [5.517, 7.851, 24.121], [5.932, 7.428, 20.119], [0.275, 4.35, 24.124], [2.978, 8.191, 15.996], [0.272, 7.848, 24.127], [0.294, 5.338, 19.14], [1.421, 6.096, 24.547], [4.929, 4.734, 18.188], [1.422, 2.603, 24.54], [8.496, 0.906, 18.63], [2.811, 2.512, 20.849], [0.967, 4.434, 17.275], [2.858, 6.101, 23.015], [8.107, 9.601, 23.025], [4.224, 2.602, 24.485], [9.346, 4.276, 20.305], [6.666, 2.601, 24.544], [0.773, 9.299, 16.988], [4.558, 8.848, 18.347], [8.109, 2.601, 23.023], [9.417, 9.7, 17.811], [2.856, 2.603, 23.011], [2.027, 1.094, 16.887], [7.005, 3.802, 16.23], [9.52, 7.848, 22.543], [2.331, 7.965, 18.838], [4.029, 7.92, 20.287], [7.834, 7.904, 20.122], [4.267, 7.85, 22.533], [8.389, 6.041, 20.805], [0.292, 0.177, 19.246], [0.67, 7.918, 15.329], [9.707, 8.073, 19.039], [5.08, 3.183, 16.779], [8.134, 5.524, 16.811], [8.046, 5.832, 14.788], [4.543, 5.51, 15.317], [4.142, 6.737, 16.974], [1.168, 1.629, 15.16], [4.982, 10.469, 14.667], [7.75, 0.216, 16.469], [8.331, 9.67, 20.929], [6.756, 8.554, 11.716], [3.641, 2.028, 12.152], [8.291, 0.199, 13.851], [5.546, 2.557, 12.641], [0.076, 6.621, 16.824], [1.6, 3.53, 15.544], [2.485, 3.609, 18.542], [5.825, 0.408, 12.355], [3.425, 10.334, 13.677], [0.722, 7.103, 18.717]]}, "structure_after_r2SCAN": {"cell_angstrom": [10.5, 10.5, 30.0], "elements": "O O O O Si Si O Si Si Si Si O O Si O O O O Si O O O Si O O O Si Si O Si Si Si Si O O O O Si O O O Si O Si O O O O Si O O O O O O Si Si O Si O O O O O Si O O O O Si O O Hf O O O O O O O O O O O O O O Hf O Hf O Hf O O Hf O O O O O Hf Hf O Hf O O O O O Hf O Hf Hf Hf O Hf O Hf O Hf O O O O O O Hf Hf Hf O Hf O O O Hf Hf Hf O O O O Hf Hf O O O Po O Po Po O O Po Po Ga O O O O O Po O O O O O Ga", "tags": "11100110101111110100100100100100010101110111101110000011010011101010010111211112112221122211221212112121222222211222121212121112221211212112111211111111111111111111111", "positions_angstrom": [[0.703, 3.572, 11.112], [3.055, 6.665, 13.23], [4.532, 4.512, 13.157], [1.158, 9.436, 7.529], [10.282, 9.322, 8.335], [9.107, 5.921, 13.644], [4.328, 0.265, 16.546], [3.871, 9.848, 6.843], [4.439, 5.98, 13.787], [7.702, 5.45, 6.794], [4.387, 0.022, 9.577], [3.819, 7.016, 10.773], [1.395, 6.006, 11.132], [7.667, 9.996, 15.207], [8.364, 6.819, 12.505], [2.243, 6.049, 17.095], [6.388, 6.367, 6.595], [5.711, 6.92, 13.427], [8.786, 3.986, 9.187], [4.925, 8.612, 6.673], [10.205, 4.828, 9.22], [4.45, 1.598, 9.164], [5.206, 7.167, 7.356], [10.049, 9.714, 12.494], [5.641, 7.363, 8.921], [8.546, 9.056, 5.755], [6.808, 7.149, 12.269], [4.771, 2.083, 7.651], [7.656, 3.997, 6.06], [1.07, 4.827, 10.077], [1.164, 9.407, 5.917], [3.706, 4.853, 8.251], [9.131, 0.048, 6.158], [4.804, 4.912, 9.447], [3.899, 6.18, 7.316], [8.534, 3.481, 10.699], [9.299, 10.493, 7.788], [9.746, 3.381, 11.834], [8.072, 0.34, 11.202], [8.102, 4.362, 18.607], [9.624, 7.906, 7.874], [0.753, 9.619, 11.398], [1.736, 8.418, 11.803], [8.992, 0.446, 12.527], [5.952, 10.122, 9.764], [0.422, 7.996, 5.509], [3.709, 10.195, 10.976], [6.356, 6.118, 11.097], [5.142, 6.369, 10.094], [3.931, 3.467, 7.419], [6.352, 2.299, 7.519], [4.395, 0.877, 6.608], [0.125, 0.099, 5.451], [2.744, 9.601, 5.658], [8.84, 8.96, 15.769], [3.08, 0.583, 12.182], [9.46, 7.758, 6.239], [9.686, 1.916, 12.524], [7.792, 2.586, 6.865], [8.871, 6.288, 6.018], [9.41, 4.441, 13.001], [5.234, 2.042, 14.555], [6.178, 9.453, 14.901], [8.246, 1.367, 5.876], [6.588, 10.172, 11.265], [8.867, 2.793, 8.076], [1.519, 0.525, 11.701], [2.251, 5.004, 8.95], [7.91, 5.144, 8.4], [2.508, 7.006, 11.741], [3.472, 9.816, 8.431], [0.12, 9.455, 9.914], [5.892, 10.514, 17.99], [5.003, 3.119, 20.252], [1.182, 9.911, 24.641], [3.056, 6.36, 20.818], [3.003, 1.001, 18.99], [-0.006, 6.568, 14.107], [7.307, 9.057, 18.317], [6.424, 6.413, 24.644], [9.564, 1.724, 15.933], [5.714, 0.308, 19.886], [1.496, 8.161, 22.824], [9.24, 9.916, 24.592], [9.236, 6.42, 24.599], [-0.122, 2.982, 18.039], [-0.073, 2.897, 20.608], [5.277, 1.163, 24.213], [4.027, 4.67, 22.631], [7.869, 6.417, 23.122], [6.064, 2.173, 17.772], [2.601, 10.019, 17.61], [4.027, 1.164, 22.626], [6.752, 4.665, 22.828], [1.288, 2.184, 19.286], [6.751, 1.165, 22.828], [3.094, 9.953, 21.055], [3.983, 6.423, 24.589], [7.964, 2.944, 20.994], [9.358, 4.454, 16.366], [5.281, 4.665, 24.216], [4.22, 1.303, 20.602], [6.751, 8.165, 22.831], [3.62, 4.453, 20.172], [1.5, 1.163, 22.824], [9.279, 1.165, 22.638], [9.238, 2.915, 24.593], [6.426, 9.915, 24.644], [1.497, 4.667, 22.818], [2.615, 9.913, 23.108], [3.984, 9.916, 24.581], [8.35, 2.677, 17.323], [9.071, 1.295, 20.6], [0.034, 1.163, 24.219], [9.278, 4.667, 22.639], [5.276, 8.164, 24.217], [5.696, 7.729, 20.211], [0.035, 4.664, 24.22], [2.732, 8.475, 16.051], [0.032, 8.162, 24.222], [0.094, 5.619, 19.26], [1.181, 6.41, 24.642], [4.74, 5.05, 18.283], [1.181, 2.917, 24.635], [8.264, 1.192, 18.695], [2.579, 2.813, 20.943], [0.761, 4.715, 17.393], [2.617, 6.415, 23.111], [7.867, 9.915, 23.12], [3.984, 2.916, 24.58], [9.096, 4.581, 20.424], [6.425, 2.914, 24.64], [0.539, 9.56, 17.076], [4.324, 9.091, 18.393], [7.869, 2.914, 23.119], [9.201, 9.973, 17.917], [2.616, 2.916, 23.106], [1.827, 1.339, 16.866], [6.766, 4.1, 16.289], [9.279, 8.162, 22.638], [2.107, 8.23, 18.907], [3.798, 8.217, 20.396], [7.594, 8.208, 20.252], [4.026, 8.163, 22.628], [8.147, 6.338, 20.891], [0.053, 0.479, 19.352], [0.445, 8.141, 15.46], [9.475, 8.355, 19.158], [4.88, 3.514, 16.921], [7.954, 5.765, 16.821], [7.967, 5.994, 14.794], [4.44, 5.84, 15.408], [3.898, 7.05, 17.034], [0.918, 1.962, 15.231], [4.778, 10.674, 14.756], [7.521, 0.454, 16.519], [8.082, 9.993, 21.012], [6.708, 8.666, 11.786], [3.54, 2.163, 12.111], [8.194, 0.297, 13.9], [5.402, 2.691, 12.682], [-0.157, 6.874, 16.949], [1.424, 3.812, 15.656], [2.292, 3.88, 18.623], [5.762, 0.577, 12.314], [3.292, 10.503, 13.672], [0.487, 7.387, 18.868]]}, "run_times": ["melt and quench of 2 cells with the learned potential PET-MAD, 64 runs (167 atoms): 2,151 to 11,276 s each on 4 vCPUs (AMD EPYC, Intel Xeon).", "r²SCAN relaxation, 127 runs (167 atoms): 520 to 3,984 s each on 16 vCPUs (AMD EPYC, Intel Xeon).", "HSE06 single point, 4 runs (167 atoms): 663 to 1,108 s each on 16 vCPUs (AMD EPYC, Intel Xeon)."]}